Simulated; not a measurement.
{"formula": "Sc2RuInC", "space_group": "P4/mmm", "property": "Mössbauer parameters", "of": {"nucleus": "99Ru"}, "method": {"name": "r²SCAN", "program": "dft", "known_error": "In our tests its isomer shifts missed 11 measured ones by 0.06 mm/s on average, of a range of 1.9."}, "notes": ["The parameters are for atoms at rest. Velocities are for the γ ray of 89.4 keV. The coupling is eQVzz, for the excited level's tabulated quadrupole moment Q of +231 mb (Stone, IAEA, INDC(NDS)-0833, 2021).", "The isomer shift is against Ru metal, from the density at the nucleus by a straight line that is fitted to the measured shifts of 11 sites. Four of those are complex ions, which we calculated in salts of our own choice. We haven't compared this nucleus's calculated couplings with measured ones.", "Spin–orbit coupling is left out, which can move the gradients at and beside In. In our tests it moved some heavy elements' by next to nothing, and Bi's in Bi₂Se₃ by over half."], "structure": {"cell": {"a": 4.587, "c": 3.951}, "sites": [["Sc", "2e", 0, 0.5, 0.5], ["Ru", "1a", 0, 0, 0], ["In", "1c", 0.5, 0.5, 0], ["C", "1b", 0, 0, 0.5]], "relaxed_in": "r²SCAN", "starting_structure": "a calculated one from the Alexandria database"}, "values": {"sites": {"Ru": {"isomer_shift_mm_per_s": -0.17, "quadrupole_coupling_mm_per_s": -1.42, "Vzz_1e21_V_per_m2": -18.3, "asymmetry": 0, "Vzz_axis": "along c (towards a neighbouring C)"}}}, "ground_state": {"method": "r²SCAN", "program": "dft", "energy_above_hull_meV_per_atom": 12, "magnetic_order": "none"}, "notes_on_the_results": {"notes": ["By Löwdin's projections, Ru's d orbitals hold 7.18 electrons, and dxy + dx²−y² − (dxz + dyz)/2 − dz² is +0.54, with z along the axis of Vzz. These counts move charge from anions to cations, so they compare only between sites with like neighbours, and to about 0.03 electron. A positive imbalance makes Vzz more positive, but uneven p orbitals, which aren't counted, often outweigh it."]}, "run_times": {"this_property": ["r²SCAN single point with electric field gradients, 2 runs (5 atoms): 16 s (2,156 k-points) and 28 s (4,536 k-points) on 4 vCPUs (AMD EPYC).", "r²SCAN single point (5 atoms, 1,024 k-points): 14 s on 4 vCPUs (AMD EPYC).", "Together these used 3.9 vCPU-minutes."]}}